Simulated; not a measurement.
{"formula": "ScSiSe3", "space_group": "R-3", "property": "point defect", "of": {"defect": "Sc vacancy"}, "method": {"name": "HSE06 supercell at one k-point, with the atoms held where r²SCAN+rVV10 left them after a search in PBEsol, and corrected for its size", "program": "VASP 6.6.1, with our DFT code for the band gap and the permittivities, and pydefect 0.10.1 for the correction", "known_error": "This sort of defect wasn't checked systematically, but donors' levels deeper than 0.1 eV were 0.3 eV from measured ones on average, and anion vacancies' 0.5 eV; it binds localised holes less deeply than our study in r²SCAN, by up to 2 eV in the widest gaps."}, "notes": ["Charges from +3 to −3 were calculated, in a supercell of 50 atoms whose images lie 10.0 Å apart. There, at one mean-value k-point, away from Γ, VASP relaxed 22 defect structures with PBEsol, and then, with r²SCAN+rVV10, the best at each charge that the defect held. A relaxation stops, often at its first step in the second functional, once it is predicted to gain under 4 meV more in the first or 8 meV in the second, and that gain is counted. One that runs out of steps may have up to 50 meV left. The size correction (after Kumagai and Oba) uses a static permittivity of 5.7 to 14.7 by axis.", "The remaining notes are on the crystal's structure and ground state.", "The gap in r²SCAN+rVV10 is typically 20 to 30% too narrow, by our tests."], "caution": "Some of these results are doubtful; see the notes after them.", "structure": {"cell": {"a": 6.492, "c": 19.977}, "sites": [["Sc", "6c", 0, 0, 0.1664], ["Si", "6c", 0, 0, 0.4437], ["Se", "18f", -0.0004, 0.34, 0.5857]], "relaxed_in": "r²SCAN+rVV10", "starting_structure": "a guess, made by putting other elements into another crystal's structure, and relaxing or resizing it with learned potentials"}, "values": {"host_band_gap_eV": 2.03, "stable_charges": null, "transition_levels": [{"charges": "0/-1", "above_valence_band_eV": null, "below_conduction_band_eV": null}, {"charges": "-1/-2", "above_valence_band_eV": null, "below_conduction_band_eV": null}, {"charges": "-2/-3", "above_valence_band_eV": null, "below_conduction_band_eV": null}]}, "ground_state": {"method": "r²SCAN+rVV10", "program": "our DFT code", "energy_above_hull_meV_per_atom": 0, "magnetic_order": "none"}, "notes_on_the_results": {"notes": ["VASP then ran HSE06 on five of the defect's structures and on the perfect cell, with the atoms held. Those are the states that were stable in r²SCAN or might become so, and the hybrid hasn't tested any other charge. The valence-band top is the perfect cell's highest level, moved by r²SCAN's step from its k-point to the true top, and the gap of 2.0 eV is HSE06's by our DFT code.", "The study in r²SCAN has these doubts. At a charge of −1 the search missed a lower structure, that of the next charge, so its energy and levels aren't settled. That charge may be the lowest in mid-gap, so the energy there isn't settled. Two or more of the vacancy's holes can bond the anions around it in many ways, and the search began from few of those. In our tests on cations' vacancies a wider one lowered some states by over 1 eV, and changed the stable charges of 25 of 38, mostly by adding a positive one low in the gap. So at the charges that hold that many holes the energy may be too high, and a stable charge or a level may be missing or wrong. By this method a hole also traps itself in the perfect crystal, by perhaps 0.15 eV, so no more than the rest of its depth binds it to the defect. The hybrid ran only on its structures, so a level beside a charge of −1 isn't settled here either.", "A carrier that is widely spread in r²SCAN isn't shown to be localised in the hybrid. In so small a cell its exchange with itself and the size correction then make its level too deep, so that isn't settled. In our tests such acceptors came out 0.15 to 0.35 eV deeper than measured.", "As the Fermi level rises through the gap, the defect's charge seems to go from 0 to −1, then −2, then −3. (0/−1) isn't settled, and came out 0.69 eV above the valence-band top and 1.35 eV below the conduction-band bottom. (−1/−2) isn't settled, and came out 1.21 eV above the valence-band top and 0.82 eV below the conduction-band bottom. (−2/−3) isn't settled, and came out 1.33 eV above the valence-band top and 0.70 eV below the conduction-band bottom. No positive state was found to be stable in the gap (but no starting structure put a second hole into the first one's distortion).", "Counting from the valence-band top, the study from r²SCAN+rVV10's energies, in the same gap, has (0/−1) at 0.79 eV; (−1/−2) at 1.05 eV; (−2/−3) at 1.13 eV. That study's energy at a charge of 0 isn't plain r²SCAN's, whose self-interaction tends to spread a carrier. The trapped hole's energy is taken from its orbital, as calculated in the same structure without that carrier. Not all of that study's levels are settled.", "At a charge of 0, with one unpaired electron and 58% of the atoms' spin on two Se, its 6 nearest Se (at first 2.74 Å away) move by up to 0.3 Å outwards and 0.7 Å inwards, and two Se have formed a bond of 2.42 Å. At a charge of −1, its 6 nearest Se (at first 2.74 Å away) move by up to 0.3 Å outwards and 0.7 Å inwards, and two Se have formed a bond of 2.43 Å. At a charge of −2, with one unpaired electron and 55% of the atoms' spin on four Se, its 6 nearest Se (at first 2.74 Å away) move about 0.1 Å outwards. At a charge of −3, its 6 nearest Se (at first 2.74 Å away) move about 0.1 Å outwards.", "With self-interaction taken out, the study in r²SCAN traps a hole 0.79 eV from the valence-band top, at a charge of 0. Methods can differ by half an eV or more on such a carrier, even on one structure.", "These further numbers aren't settled. Another state at a charge of 0 isn't counted, since a carrier has a wide orbital, which in so small a cell gains too much by exchange with itself. If it is counted, then by HSE06's own states, at 0, −1, −2 and −3, (0/−1) lies 0.75 eV above the valence-band top. The energy of so spread a hole depends on the cell. At its one k-point, the perfect crystal's highest filled level lies 0.05 eV below the valence-band top, and the hole gains up to 0.11 eV by exchange with itself."]}, "run_times": {"this_property": ["Our DFT code, r²SCAN single point, 2 runs (10 atoms): 7 s (50 k-points) and 13 s (196 k-points) on 4 vCPUs (AMD EPYC).", "Our DFT code, r²SCAN single point with band energies, 4 runs (10 atoms): from 7 s (98 k-points, bands at 4 k-points) to 16 s (50 k-points, bands at 65 k-points) on 4 vCPUs (AMD EPYC), summing to 48 s.", "Our DFT code, HSE06 single point with band energies (10 atoms, 81 k-points, bands at 3 k-points): 13 min on 16 vCPUs (AMD EPYC).", "Our DFT code, r²SCAN DFPT Γ-point phonons, permittivity and Born charges with their ground state (10 atoms, 81 k-points, further k-points of its own for the field's response): 57 s on 16 vCPUs (AMD EPYC).", "pydefect, finite-size charge corrections, 36 runs: 2 to 4 s each on 4 vCPUs, summing to 1.8 min.", "Its runs, timed or not, include those on the perfect crystal, and the semilocal search for the defect's structures."]}}